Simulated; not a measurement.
{"formula": "MgMnZrS4", "space_group": "Imma", "property": "relaxed structure and formation energy", "method": {"name": "r²SCAN", "program": "dft", "known_error": "On compounds other than oxides and halides in our tests, it missed measured formation enthalpies by 0.06 eV per atom and volumes by 1.6% on average. Its competing phases and elements may have used any of our builds. Put on one zero, their energies agreed within 0.13 meV per atom in nine of ten, but about one magnetic run in fifty ended in another state."}, "notes": ["A learned potential took the relaxation's first steps, and DFT finished it. No distortion of lower symmetry was looked for, except any that an order of spins or orbitals brings, so the crystal may be unstable against one.", "The hull is built from a list of measured and predicted phases of these elements, in the same method. Most of those were relaxed by a learned potential and then loosely by DFT, which in a few left the potential's cell as it was.", "In our tests the cohesive energies of 22 transition metals missed by 0.4 eV per atom on average, and a compound carries its elements' errors in proportion.", "A label such as S1 counts that element's sites, in the structure's order.", "Our list of phases has no other structure of this formula, so none was compared.", "Its gap is called direct or indirect in the zone of the magnetic cell, which is twice as large as the crystal's primitive cell and folds its bands.", "r²SCAN can choose the wrong magnetic order, or give one to a crystal that really has none."], "caution": "Some of these results are doubtful; see the notes after them.", "structure": {"cell": {"a": 7.448, "b": 7.539, "c": 10.75}, "sites": [["Mg", "4e", 0, 0.25, 0.6403], ["Mn", "4c", 0.25, 0.25, 0.25], ["Zr", "4a", 0, 0, 0], ["S", "8h", 0, 0.0202, 0.2374], ["S", "8i", 0.2377, 0.25, 0.0019]], "relaxed_in": "r²SCAN", "before_relaxation": {"source": "a calculated one from the Alexandria database", "space_group": "Imma", "cell": {"a": 7.444, "b": 7.519, "c": 10.837}, "sites": [["Mg", "4e", 0, 0.25, 0.6411], ["Mn", "4c", 0.25, 0.25, 0.25], ["Zr", "4a", 0, 0, 0], ["S", "8h", 0, 0.0237, 0.2376], ["S", "8i", 0.2397, 0.25, 0.0024]]}}, "values": {"formation_energy_eV_per_atom": -1.523, "energy_above_hull_meV_per_atom": 45, "cohesive_energy_eV_per_atom": 4.73, "band_gap_eV": 0.28, "gap_is_direct": true, "least_direct_gap_eV": 0.28, "density_g_per_cm3": 3.29, "volume_Å3_per_atom": 21.56, "magnetic_order": "antiferromagnetic", "kind_of_order_is_decided_in_this_method": true, "net_moment_μB_per_formula_unit": 0.0, "dimensions_of_bonding": 3, "is_polar": false, "nearest_neighbours_Å": {"Mg–S": 2.42, "Mn–S": 2.55, "Zr–S": 2.56}, "neighbours": {"Mg": "4 S (2 at 2.42 and 2 at 2.48 Å) [MgS₄ tetrahedron, angles 104 to 114°]", "Mn": "6 S (4 at 2.55 and 2 at 2.67 Å) [MnS₆ octahedron, angles 86 to 94°]", "Zr": "6 S (2 at 2.56 and 4 at 2.59 Å) [ZrS₆ octahedron, angles 86 to 94°]", "S1": "1 Mg at 2.42 Å, 2 Mn at 2.55 Å and 1 Zr at 2.56 Å", "S2": "1 Mg at 2.48 Å, 2 Zr at 2.59 Å and 1 Mn at 2.67 Å"}, "shortest_distances_of_other_pairs_Å": {"Mn–Mn": 3.72, "Zr–Zr": 3.77, "Mn–Zr": 3.77}, "lowest_mixture_of_other_formulas": [{"formula": "ZrS2", "space_group": "P-3m1", "share_of_atoms": 0.429, "formation_energy_eV_per_atom": -1.793, "structure_is_from": "the Materials Project"}, {"formula": "MgS", "space_group": "Fm-3m", "share_of_atoms": 0.286, "formation_energy_eV_per_atom": -1.677, "structure_is_from": "the Materials Project"}, {"formula": "MnS", "space_group": "F-43m", "share_of_atoms": 0.286, "formation_energy_eV_per_atom": -1.12, "structure_is_from": "the Materials Project"}], "energy_above_that_mixture_meV_per_atom": 45}, "notes_on_the_results": {"notes": ["Through its 4 S, Mg shares corners with 6 Mn and 6 Zr. Through its 6 S, Mn shares edges with 2 Mn and 4 Zr, and corners with 6 Mg. Through its 6 S, Zr shares edges with 4 Mn and 2 Zr, and corners with 6 Mg.", "The formation energy is relative to hcp Mg, antiferromagnetic δ-Mn (lower in r²SCAN than its usual form), ω-Zr (lower in r²SCAN than its usual form) and orthorhombic S₈.", "The MnS in the mixture lies 45 meV per atom below its usual form, which is in space group Fm-3m (COD 9008675).", "Calculated moments can open a gap as narrow as this crystal's in one that is really a metal, as r²SCAN's do in TaSe₂, though a real gap may also be wider."]}, "run_times": {"relaxation_and_ground_state": ["The learned potential PET-OMat, first guess at the structure, which DFT may not use (14 atoms): 8 s on 4 vCPUs (Intel Xeon).", "r²SCAN single point (14 atoms, 3×3×3 k-mesh, spin-polarised): 11 s on 4 vCPUs (AMD EPYC).", "r²SCAN single point, 10 runs (spin-polarised): from 8 s (14 atoms, 144 k-points, light settings) to 43 s (28 atoms, 150 k-points) on 16 vCPUs (AMD EPYC), summing to 3.5 min.", "r²SCAN relaxation (14 atoms, 5×5×5 k-mesh, spin-polarised, 6 steps): 19 s on 16 vCPUs (AMD EPYC).", "r²SCAN single point with band energies, 2 runs (28 atoms, 150 k-points, spin-polarised): 42 s (bands at 4 k-points) and 67 s (bands at 72 k-points) on 16 vCPUs (AMD EPYC).", "Together these used 92 vCPU-minutes."]}}